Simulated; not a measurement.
{"formula": "Ba8PtIn2", "space_group": "C2/m", "property": "relaxed structure and formation energy", "method": {"name": "r²SCAN", "program": "dft", "known_error": "On alloys and other crystals with few anions or none in our tests, it missed measured formation enthalpies by 0.05 eV per atom and volumes by 1.5% on average. Its competing phases and elements may have used any of our builds. Put on one zero, their energies agreed within 0.13 meV per atom in nine of ten, but about one magnetic run in fifty ended in another state."}, "notes": ["The values with spin–orbit coupling rest on a further run, with no atom moved and the spins started along c. All the others leave it out.", "The hull is built from a list of measured and predicted phases of these elements, in the same method. Most of those were relaxed by a learned potential and then loosely by DFT, which in a few left the potential's cell as it was.", "In our tests the cohesive energies of 22 transition metals missed by 0.4 eV per atom on average, and a compound carries its elements' errors in proportion.", "The states at the Fermi level are averaged over about 0.1 eV.", "A label such as Ba1 counts that element's sites, in the structure's order.", "The formation energy is relative to bcc Ba, fcc Pt and tetragonal In.", "Our list of phases has no other structure of this formula, so none was compared."], "caution": "Some of these results are doubtful; see the notes after them.", "structure": {"cell": {"a": 20.993, "b": 6.031, "c": 7.996, "beta": 108.59}, "sites": [["Ba", "4i", 0.095, 0, 0.4], ["Ba", "4i", 0.1486, 0, 0.9465], ["Ba", "4i", 0.286, 0, 0.7146], ["Ba", "4i", 0.4768, 0, 0.2073], ["Pt", "2a", 0, 0, 0], ["In", "4i", 0.3193, 0, 0.2984]], "relaxed_in": "r²SCAN", "before_relaxation": {"source": "a calculated one from the Alexandria database", "space_group": "C2/m", "cell": {"a": 21.098, "b": 6.009, "c": 8.089, "beta": 107.38}, "sites": [["Ba", "4i", 0.0934, 0, 0.4112], ["Ba", "4i", 0.1513, 0, 0.9536], ["Ba", "4i", 0.2882, 0, 0.7061], ["Ba", "4i", 0.4739, 0, 0.1997], ["Pt", "2a", 0, 0, 0], ["In", "4i", 0.3182, 0, 0.292]]}}, "values": {"formation_energy_eV_per_atom": -0.4, "energy_above_hull_meV_per_atom": 64, "cohesive_energy_eV_per_atom": 2.83, "band_gap_eV": 0.0, "states_at_fermi_level_per_eV_per_atom": 0.72, "unenhanced_sommerfeld_coefficient_mJ_per_K2_per_mol_of_atoms": 1.7, "density_g_per_cm3": 5.27, "volume_Å3_per_atom": 43.62, "magnetic_order": "ferromagnetic", "kind_of_order_is_decided_in_this_method": false, "net_moment_μB_per_formula_unit": 1.63, "formation_energy_with_spin_orbit_eV_per_atom": -0.392, "band_gap_with_spin_orbit_eV": 0.0, "states_at_fermi_level_with_spin_orbit_per_eV_per_atom": 0.71, "dimensions_of_bonding": 3, "is_polar": false, "nearest_neighbours_Å": {"Ba–Pt": 3.18, "Ba–In": 3.6}, "neighbours": {"Ba1": "1 Pt at 3.18 Å, 7 Ba at 3.90 to 4.20 Å and 2 In at 3.92 Å", "Ba2": "1 Pt at 3.28 Å, 3 In (2 at 3.77 and 1 at 3.79 Å) and 7 Ba at 3.89 to 4.15 Å", "Ba3": "3 In (1 at 3.61 and 2 at 3.72 Å) and 9 Ba at 3.89 to 4.64 Å [1 more In at 4.49 Å]", "Ba4": "2 Pt at 3.55 Å, 1 In at 3.60 Å and 7 Ba (5 at 3.74 to 3.93 and 2 at 4.47 to 4.64 Å)", "Pt": "8 Ba (2 at 3.18, 2 at 3.28 and 4 at 3.55 Å) [cube]", "In": "9 Ba at 3.60 to 3.92 Å"}, "lowest_mixture_of_other_formulas": [{"formula": "Ba28In11", "space_group": "Imm2", "share_of_atoms": 0.645, "formation_energy_eV_per_atom": -0.395, "structure_is_by_analogy": true}, {"formula": "Ba3Pt", "space_group": "R-3", "share_of_atoms": 0.331, "formation_energy_eV_per_atom": -0.579, "structure_is_from": "our own calculations"}, {"formula": "Ba2Pt", "space_group": "R-3m", "share_of_atoms": 0.025, "formation_energy_eV_per_atom": -0.723, "structure_is_from": "Alexandria"}], "energy_above_that_mixture_meV_per_atom": 64}, "notes_on_the_results": {"notes": ["DFT reaches this structure both by itself and after a learned potential has taken the relaxation's first steps. No distortion of lower symmetry was looked for, except any that an order of spins or orbitals brings, so the crystal may be unstable against one.", "The magnetic order is undecided, since a rougher run with opposed spins, which are slight within the atomic spheres, ended near or below parallel spins and wasn't followed up. DFT often gives a metal weak moments that the real one lacks, so this one's may not be real."]}, "run_times": {"relaxation_and_ground_state": ["The learned potential PET-MAD, first guess at the structure, which DFT may not use (11 atoms): 14 s on 4 vCPUs (AMD EPYC).", "r²SCAN single point, 3 runs (11 atoms): from 40 s (72 k-points, light settings) to 1.9 min (24 k-points, spin-polarised) on 4 vCPUs (Intel Xeon), summing to 4.1 min.", "r²SCAN single point, 8 runs (spin-polarised, light settings): from 12 s (11 atoms, 80 k-points) to 4.1 min (22 atoms, 36 k-points) on 16 vCPUs, summing to 8.2 min.", "r²SCAN relaxation, 6 runs (11 atoms): from 20 s (200 k-points, 2 steps) to 63 s (200 k-points, 5 steps) on 16 vCPUs, summing to 3.3 min.", "r²SCAN single point with band energies (11 atoms, 200 k-points, bands at 156 k-points, spin-polarised): 2.6 min on 16 vCPUs (Intel Xeon).", "r²SCAN single point with density of states (11 atoms, 48 k-points, 384-point k-mesh for the density of states, spin-polarised): 77 s on 16 vCPUs (Intel Xeon).", "r²SCAN+SOC single point with density of states (11 atoms, 48 k-points, 384-point k-mesh for the density of states): 6.1 min on 16 vCPUs (Intel Xeon).", "Together these used 6.0 vCPU-hours."]}}